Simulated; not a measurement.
{"formula": "NbW2Fe9", "space_group": "R-3m", "property": "electric field gradients and quadrupole couplings", "method": {"name": "r²SCAN", "program": "dft", "known_error": "In our tests on 74 crystals, none a known magnet or with a U, 83 quadrupole couplings lay typically 10% from the measured ones, but small ones can be far off, and in four salts with nearly degenerate d orbitals Fe's Mössbauer splittings were mostly 1.6 to 3 times too large."}, "notes": ["The gradients are for atoms at rest. Vzz is the tensor's principal value of largest size. A coupling is the size of eQVzz/h, for the isotope's tabulated quadrupole moment Q (Stone, IAEA, INDC(NDS)-0833, 2021). A site's number counts its element's sites in the structure's order.", "Spin–orbit coupling is left out, which can move the gradients at and beside W. In our tests it moved some heavy elements' by next to nothing, and Bi's in Bi₂Se₃ by over half.", "At W, Fe1, Fe2 and Fe3, a coarser mesh of k-points may change the gradient by up to a quarter, or by 0.04 × 10²¹ V/m² where it is small.", "We haven't compared a gradient at W with measurement, so the known error doesn't cover it.", "The gradients are those of the magnetic state, whose order, uneven filling of the orbitals or slight distortion can give a site a gradient or an asymmetry that the structure's symmetry forbids. Where it makes a site's atoms differ, the largest is given. An NQR line leaves out the hyperfine field of that order, which would split it.", "The remaining notes are on the crystal's structure and ground state.", "r²SCAN puts the magnetic metals Cr, Fe and Co too low in energy beside many of their compounds, so one that has been made can seem unstable, most of all where that element is among its competing phases.", "r²SCAN can give a metal moments that are too large, or that the real one lacks, and can choose the wrong order."], "caution": "Some of these results are doubtful; see the notes after them.", "values": {"sites": {"Nb": {"Vzz_1e21_V_per_m2": 8.09, "asymmetry": 0.0, "Vzz_axis": "along c", "isotope": "93Nb", "quadrupole_coupling_size_MHz": 62.6, "highest_NQR_line_MHz": 10.4}, "W": {"Vzz_1e21_V_per_m2": 11.5, "asymmetry": 0.0}, "Fe1": {"Vzz_1e21_V_per_m2": -5.15, "asymmetry": 0.0}, "Fe2": {"Vzz_1e21_V_per_m2": -6.01, "asymmetry": 0.0}, "Fe3": {"Vzz_1e21_V_per_m2": 4.67, "asymmetry": 0.98}}}, "structure": {"cell": {"a": 4.772, "c": 23.635}, "sites": [["Nb", "3a", 0, 0, 0], ["W", "6c", 0, 0, 0.1473], ["Fe", "3b", 0, 0, 0.5], ["Fe", "6c", 0, 0, 0.3329], ["Fe", "18h", 0.1653, 0.8347, 0.2481]], "relaxed_in": "r²SCAN", "starting_structure": "a calculated one from the Alexandria database"}, "ground_state": {"method": "r²SCAN", "program": "dft", "energy_above_hull_meV_per_atom": 191, "magnetic_order": "ferrimagnetic"}, "notes_on_the_results": {"notes": ["By Löwdin's projections, Nb's d orbitals hold 4.33 electrons, and dxy + dx²−y² − (dxz + dyz)/2 − dz² is +0.16, with z along the axis of Vzz. These counts move charge from anions to cations, so they compare only between sites with like neighbours, and to about 0.03 electron. A positive imbalance makes Vzz more positive, but uneven p orbitals, which aren't counted, often outweigh it.", "Where the asymmetry is near 1, Vzz's sign and axis say little."]}, "run_times": {"this_property": ["r²SCAN single point with electric field gradients, 2 runs (12 atoms, spin-polarised): 69 s (784 k-points) and 1.8 min (1,323 k-points) on 16 vCPUs (Intel Xeon).", "r²SCAN single point (12 atoms, 784 k-points, spin-polarised): 40 s on 16 vCPUs (AMD EPYC).", "Together these used 57 vCPU-minutes."]}}